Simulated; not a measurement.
{"formula": "CeHg2In3Cl6", "space_group": "C2/m", "property": "band gap", "method": {"name": "HSE06, without phonons or spin–orbit coupling", "program": "dft", "known_error": "In our tests HSE06 left no gap in two magnets that are measured to have one of about 1 eV or more."}, "notes": ["The calculation keeps the crystal's symmetry, so it could miss a gap that needs orbitals or charges to order, or atoms to pair.", "The remaining notes are on the crystal's structure and ground state.", "The ground state's two gaps alone don't show whether spin–orbit coupling has inverted the bands.", "r²SCAN+U can choose the wrong magnetic order, or give one to a crystal that really has none."], "caution": "The crystal's structure or ground state is in some doubt; see the notes after the results.", "structure": {"cell": {"a": 15.646, "b": 7.92, "c": 6.414, "beta": 88.33}, "sites": [["Ce", "2a", 0, 0, 0], ["Hg", "4i", 0.3538, 0, 0.7645], ["In", "2d", 0, 0.5, 0.5], ["In", "4e", 0.25, 0.25, 0], ["Cl", "4i", 0.1419, 0, 0.2493], ["Cl", "8j", 0.0849, 0.25, 0.7711]], "relaxed_in": "r²SCAN+U (U = 1 eV on Ce)", "starting_structure": "a calculated one from the Alexandria database"}, "values": {"band_gap_eV": 0.0, "sizes_of_the_largest_moments_within_atomic_spheres_μB": {"Ce": 0.98}}, "ground_state": {"method": "r²SCAN+U", "program": "dft", "energy_above_hull_meV_per_atom": 71, "band_gap_eV": 0.0, "band_gap_with_spin_orbit_eV": 0.08, "magnetic_order": "ferromagnetic", "kind_of_order_is_decided_in_this_method": false}, "notes_on_the_results": {"notes": ["The bands touch, cross or nearly do, so any gap is under 0.05 eV.", "The band edges aren't followed once the gap has closed, so how far the bands overlap or have crossed is unknown.", "Neither spin has a gap at the Fermi level in HSE06.", "The remaining notes are on the crystal's structure and ground state.", "The magnetic order is undecided, since the lowest states are too close to rank with confidence.", "The crystal comes out as a metal with its U, which suits insulators: a U favours moments, and an order of charges or orbitals that would open a gap can be missed."]}, "run_times": {"this_property": ["HSE06 single point with band energies, 2 runs (12 atoms, 48 k-points, bands at 7 k-points, spin-polarised): 12 to 14 min each on 32 vCPUs (Intel Xeon).", "PBEsol+U single point, 2 runs (12 atoms, 9 k-points, spin-polarised): 19 to 25 s each on 4 vCPUs (Intel Xeon).", "PBEsol+U search for the lowest filling of the orbitals (12 atoms, 9 k-points, spin-polarised, light settings): 69 s on 4 vCPUs (Intel Xeon).", "Together these used 14 vCPU-hours."]}}